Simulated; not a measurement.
{"step": "Al(CH3CH(CH2)CH3)2(Cp)* → Al(CH3CH(CH2)CH3)2* + (Cp)*", "abbreviations": {"CH3CH(CH2)CH3": "isobutyl, C4H9", "Cp": "cyclopentadienyl, C5H5"}, "face": "RuAl(110)", "about": "Part of a network of reactions for the thermal atomic layer deposition of RuAl on itself. The slab was cut from the crystal at rev-vdW-DF2's lattice (a = 2.993 Å), and is 6.3 Å thick, with its lowest 50% of atoms held and Al and Ru outermost. In rev-vdW-DF2 its surface energy is 42% above that of the lowest face that was tried, (100), at chemical potentials midway between those of the film's equilibria with its two neighbouring solids. In rev-vdW-DF2's tests of this slab with Cl, CO and an adatom, a finer k-mesh than the energies' moved an energy of adsorption by up to 0.007 eV (0.4%), a wider cell (where the site was the same) by 0.01 eV (0.6%), and more held layers by 0.05 eV (2.7%), where the percentages are of those energies' mean size. The clean slab has no moment in rev-vdW-DF2, but r²SCAN+rVV10 has a magnetic state that is 1 meV an atom lower, which isn't used.", "method": "Plane-wave PAW DFT in our DFT code. rev-vdW-DF2 made the structures and vibrations, from starts that learned potentials proposed, and r²SCAN+rVV10, optB88-vdW and RPBE are single points on those structures. optB88-vdW is close kin to rev-vdW-DF2, so their agreement shows little, and RPBE has no dispersion, so it binds large fragments too weakly. A star marks what is adsorbed. Each fragment is alone in its cell on a clean face, where a film that grows is crowded and rough. Energies are electronic, with no zero-point energy unless they say so. The slab is Al56Ru56, with its lowest 56 atoms held, in a cell of 1.77 nm² by 25 Å, with a dipole correction. Its k-mesh is 2×2 shifted for structures and 3×3 shifted for energies, which are extrapolated from a Gaussian smearing of 0.2 eV. Each energy had a search for lower electronic states. rev-vdW-DF2's also tested for a magnet, and the other methods have spin only where it found one. Wavenumbers are with the slab held still, so by the reduced mass the stretch of a bond to one of its atoms is too low, by up to about half where that atom is much the lighter. Reactants and products are each at their lowest found, and apart, from runs that aren't among those timed here. Free molecules and solids were relaxed in rev-vdW-DF2 too, in cells and meshes of their own, and each method has one cutoff for them and the slab. Atoms count as bonded within 1.22 times the sum of their covalent radii plus 0.1 Å, and hollows of different stacking aren't told apart.", "search": "The learned potential PET-MAD began 32 scans, and refined the lowest, which it also tried at 24 other places. Another learned potential climbed from 32 copies of the lowest tops. DFT tried 4 of the lowest paths, and a lower one may exist. Moves between sites and conformers are taken to be faster than the step. One calculator jumped between all these structures, which is the likely cause of any warning on its trajectory's energy.", "known_errors": ["Against 15 barriers of small molecules on Ru, Rh, Ir and NiAl, derived from measurements (three are those of functionals that match molecular beams, one of them RPBE), the mean absolute error was 0.41 eV (46% of the mean size) in rev-vdW-DF2, 0.50 (55%) in r²SCAN+rVV10, 0.35 (39%) in optB88-vdW and 0.16 (18%) in RPBE. On average rev-vdW-DF2 put the 7 from the gas 0.56 eV (77%) too low, the 5 splittings on the surface 0.29 eV (31%) too low and the 3 recombinations 0.28 eV (22%) too high. In rev-vdW-DF2, 29 differences between them of over 0.2 eV (0.87 on average) were 58% off, and 86% had the right sign. So rev-vdW-DF2 missed our pass mark (0.2 eV and 25%, with differences under 50% off and 85% right in sign). RPBE met it. Trends between faces are barely tested. No measured case had a halogen, a precursor or a large ligand, or was on Mo or a silicide.", "In all 26 whole reactions that were checked against tabulated enthalpies (of metal halides, carbonyls and RuO₄), all four methods put the way from the gaseous precursor to the film too far uphill, by a mean 1.6 to 1.9 eV a molecule (47% to 57% of the mean size). Their spread doesn't show this error, and how it's shared among the steps is unknown.", "A random 162 steps were searched again on PET-MAD alone, about three times as hard and from another seed. In rev-vdW-DF2 its top was over 0.1 eV lower (about 14% of a typical barrier) in 24, and that much higher in 11. Only 10 of the lower ones were converged saddles that lead to the products, and those were at most 0.5 eV lower.", "As a test of the program alone, VASP made r²SCAN+rVV10 single points on the same structures for 1099 steps of smaller fragments without spin. Its barriers differed from our DFT code's by a mean 0.004 eV (0.6% of their mean size), and by at most 0.03."], "outcome": "The top is a saddle that was converged on DFT's forces, with a negative curvature along its mode. DFT relaxations from its two sides gave the structures before and after it. Those could stop at 0.05 eV/Å, so either may be a shelf and no true minimum.", "top_above_the_reactants_eV": {"rev-vdW-DF2": 0.32, "r²SCAN+rVV10": 0.45, "optB88-vdW": 0.31, "RPBE": 0.09, "range": "0.36 eV, 123% of their mean size (0.14 eV without RPBE)"}, "top_above_the_free_molecule_eV": {"rev-vdW-DF2": -3.12, "r²SCAN+rVV10": -3.41, "optB88-vdW": -2.92, "RPBE": -0.55, "range": "2.86 eV, 114% of their mean size (0.49 eV without RPBE)", "signs": "agree"}, "reaction_energy_eV": {"rev-vdW-DF2": -0.26, "r²SCAN+rVV10": -0.32, "optB88-vdW": -0.24, "RPBE": -0.56, "range": "0.32 eV, 93% of their mean size (0.08 eV without RPBE)", "signs": "agree"}, "rates": {"about": "By transition-state theory, at kT/h over the highest in free energy of the top and the two sides, with no tunnelling, diffusion or count of equivalent paths. Where two fragments meet, a constant is per site, and is to be multiplied by both coverages. The adsorbate's atoms vibrate harmonically on a rigid slab, with imaginary modes and those under 50 cm⁻¹ raised to that, which understates the entropy of what is loosely bound.", "°C": [200, 300, 400], "forward": {"rev-vdW-DF2_zero_point_change_to_the_top_eV": 0.03, "rev-vdW-DF2_prefactor_over_the_top_at_300_°C_per_s": "1.2e+14", "log10_rate_constant_per_s": {"rev-vdW-DF2": [10.2, 10.9, 11.5], "r²SCAN+rVV10": [8.9, 9.8, 10.5], "optB88-vdW": [10.3, 11.0, 11.5], "RPBE": [12.7, 13.0, 13.1], "range": [3.8, 3.2, 2.6], "range_without_RPBE": [1.4, 1.2, 1.0]}}, "backward": {"rev-vdW-DF2_zero_point_change_to_the_top_eV": -0.01, "rev-vdW-DF2_prefactor_over_the_top_at_300_°C_per_s": "1.0e+13", "log10_rate_constant_per_s": {"rev-vdW-DF2": [6.9, 8.0, 8.8], "r²SCAN+rVV10": [4.9, 6.4, 7.4], "optB88-vdW": [7.2, 8.3, 9.0], "RPBE": [6.2, 7.4, 8.2], "range": [2.3, 1.9, 1.6], "range_without_RPBE": [2.3, 1.9, 1.6]}}, "from_the_gas": {"about": "Of an ideal gas that is trapped at every collision, and then either leaves or takes this step, on 15 sites a nm².", "collisions_per_site_and_s_at_10_Pa": [5600.0, 5100.0, 4700.0], "log10_chance_per_collision": {"rev-vdW-DF2": [0.0, 0.0, 0.0], "r²SCAN+rVV10": [0.0, 0.0, 0.0], "optB88-vdW": [0.0, 0.0, 0.0], "RPBE": [-1.2, -2.2, -3.0], "range": [1.2, 2.2, 3.0], "range_without_RPBE": [0.0, 0.0, 0.0]}}}, "in_rev-vdW-DF2": {"apart": {"Al(CH3CH(CH2)CH3)2(Cp)*": "Al to 1 Al and 2 Ru; C to 1 Ru (×6); H to 1 Ru (×2)", "Al(CH3CH(CH2)CH3)2*": "Al to 2 Al and 2 Ru; C to 1 Ru", "(Cp)*": "C to 1 Al and 1 Ru (×2); C to 1 Ru (×3)"}, "along_the_path": {"before": {"eV_against_the_top_on_the_structures_mesh": -0.16, "parting_Al1–C30_Å": 2.14, "bonded": "Al to 1 Al and 2 Ru; C to 1 Ru (×5); H to 1 Ru; C to 1 Al"}, "top": {"eV_against_the_top_on_the_structures_mesh": 0.0, "parting_Al1–C30_Å": 2.77, "bonded": "Al to 2 Al and 2 Ru; C to 1 Ru (×5); H to 1 Ru; C to 1 Al"}, "after": {"eV_against_the_top_on_the_structures_mesh": -0.49, "parting_Al1–C30_Å": 3.5, "bonded": "Al to 2 Al and 2 Ru; C to 1 Ru (×4); H to 1 Ru; C to 1 Al and 1 Ru (×2)"}}, "at_the_top": {"bonds_to_the_slab_Å": {"Al1–Ru(s)": [2.41, 2.52], "Al1–Al(s)": [2.74, 2.9], "C15–Ru(s)": [2.23], "H19–Ru(s)": [1.84], "C28–Ru(s)": [2.24], "C30–Al(s)": [2.3], "C32–Ru(s)": [2.26], "C34–Ru(s)": [2.27], "C36–Ru(s)": [2.28]}, "own_bonds_Å": {"Al1–C2": 1.99, "C2–C5": 1.54, "C5–C7": 1.53, "C5–C11": 1.53, "C15–C18": 1.55, "C18–H19": 1.16, "C18–C20": 1.53, "C18–C24": 1.53, "C28–C30": 1.48, "C30–C32": 1.48, "C32–C34": 1.43, "C28–C36": 1.43, "C34–C36": 1.49}, "bader_charge_e": -0.04, "bader_charges_e": {"Al1": 1.83, "C2": -0.67, "C5": 0.09, "C7": 0.03, "C11": 0.01, "C15": -0.25, "C18": 0.06, "C20": 0.02, "C24": 0.02, "C28": -0.12, "C30": -0.41, "C32": -0.12, "C34": -0.18, "C36": -0.19}, "work_function_eV": {"clean": 4.91, "with_it": 4.3}, "d_band_centre_of_the_bonded_atoms_when_clean_eV": -0.83, "largest_move_of_a_slab_atom_Å": 0.28, "wavenumbers_cm-1": "127i 29 36 45 49 84 85 95 102 116 120 132 144 183 207 212 228 240 256 260 275 296 311 314 357 366 375 395 420 509 537 548 579 619 632 693 732 749 754 770 795 808 826 870 885 899 920 923 929 931 931 938 968 999 1022 1029 1034 1037 1048 1099 1136 1139 1154 1155 1186 1205 1234 1262 1275 1299 1306 1326 1327 1341 1344 1348 1361 1363 1386 1415 1420 1427 1427 1434 1438 1446 1447 1450 2343 2869 2879 2884 2890 2914 2916 2923 2924 2934 2953 2956 2977 2983 2988 2993 2996 2997 3000 3069 3079 3093 3097", "structure_Å": "Al1 0.00 0.00 1.91; C2 -0.13 -0.51 3.83; H3 0.33 0.29 4.44; H4 0.54 -1.39 3.96; C5 -1.53 -0.85 4.38; H6 -2.23 -0.03 4.10; C7 -1.50 -0.92 5.91; H8 -0.82 -1.72 6.24; H9 -1.15 0.02 6.35; H10 -2.51 -1.14 6.31; C11 -2.07 -2.15 3.79; H12 -1.40 -2.99 4.02; H13 -2.17 -2.09 2.69; H14 -3.07 -2.39 4.20; C15 2.12 1.48 2.32; H16 2.16 0.54 2.91; H17 1.29 2.07 2.76; C18 3.42 2.22 2.70; H19 4.06 2.64 1.82; C20 4.41 1.30 3.41; H21 4.00 1.00 4.39; H22 4.62 0.39 2.83; H23 5.38 1.81 3.59; C24 3.14 3.48 3.53; H25 2.47 4.17 2.99; H26 4.07 4.03 3.75; H27 2.67 3.20 4.48; C28 -0.91 3.77 2.22; H29 0.01 4.10 2.69; C30 -1.37 2.37 2.30; H31 -0.93 1.76 3.11; C32 -2.85 2.40 2.22; H33 -3.46 1.62 2.68; C34 -3.28 3.76 2.10; H35 -4.22 4.11 2.52; C36 -2.06 4.62 2.10; H37 -2.09 5.63 2.51; Al(s) -0.98 1.82 0.11; Al(s) 1.45 -1.59 -0.03; Ru(s) 1.57 1.00 0.22; Ru(s) -1.06 -0.83 -0.09; Ru(s) 3.88 2.72 -0.02; Ru(s) -0.99 4.48 0.09; Ru(s) -3.49 2.74 0.09"}}, "notes": ["Whatever has over nine atoms other than H is in a wider cell than the rest. Each energy is taken against its own cell's clean slab.", "No barrier was sought between the gas and its adsorbed state."], "notes_on_the_results": {"doubts": ["Al(CH3CH(CH2)CH3)2(Cp)* has a ring that lies on the slab, and holds its Al by only one carbon, so it's well on the way to splitting."]}, "run_times": ["a search for a fragment's poses with the learned potential PET-MAD (149 atoms): 1,836 s on 16 vCPUs (Intel Xeon).", "a search for a step's saddles with the learned potential PET-MAD (149 atoms): 2,150 s on 16 vCPUs (Intel Xeon).", "rev-vdW-DF2 search for a saddle and its ends in our DFT code, with the learned potential PET-MAD choosing the steps, 2 runs (149 atoms): 1,693 to 7,834 s each on 16 vCPUs (Intel Xeon).", "rev-vdW-DF2 relaxation of a slab in our DFT code (112 atoms): 59 s on 16 vCPUs (Intel Xeon).", "rev-vdW-DF2 single point on a slab in our DFT code, with a search for lower electronic states, 3 runs (112 to 149 atoms): 43 to 1,091 s each on 16 vCPUs (AMD EPYC, Intel Xeon).", "r²SCAN+rVV10 single point on a slab in our DFT code, with a search for lower electronic states, 2 runs (112 to 149 atoms): 177 to 420 s each on 16 vCPUs (AMD EPYC, Intel Xeon).", "optB88-vdW single point on a slab in our DFT code, with a search for lower electronic states, 2 runs (112 to 149 atoms): 88 to 302 s each on 16 vCPUs (AMD EPYC, Intel Xeon).", "RPBE single point on a slab in our DFT code, with a search for lower electronic states, 2 runs (112 to 149 atoms): 69 to 74 s each on 16 vCPUs (AMD EPYC).", "searches for saddles and their ends with a learned potential, and not DFT (149 atoms): 44 s on one shared H100.", "rev-vdW-DF2 force constants of an adsorbate by finite differences in our DFT code, 7 runs (149 atoms): 796 to 3,251 s each on 16 vCPUs (AMD EPYC, Intel Xeon)."]}